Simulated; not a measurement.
{"formula": "LiCd2(SeO3)2(OH)", "space_group": "P2_1/c", "property": "refractive index and optical absorption", "method": {"name": "r²SCAN by independent particles, moved to HSE06's gap, without excitons, local fields, phonons or spin–orbit coupling", "program": "dft", "known_error": "In our tests on 54 crystals with direct gaps over 1.2 eV, it missed the refractive index measured below the gap by 3% on average, while Abbe numbers were about a quarter too high, and absorption near the edge was often only half the measured."}, "notes": ["Coordinates of k are in the reciprocal axes of the conventional cell.", "The remaining notes are on the crystal's structure and ground state.", "The gap in r²SCAN is typically 20 to 30% too narrow, by our tests."], "values": {"refractive_index_at_long_wavelengths": 1.84, "electronic_permittivity": 3.39, "refractive_index_at_589_nm": 1.87, "refractive_index_at_589_nm_by_polarisation": {"along b": 1.85, "at 25° from c": 1.86, "at 24° from a": 1.91}, "birefringence_at_long_wavelengths": 0.06, "birefringence_at_589_nm": 0.064, "abbe_number": 36, "onset_of_direct_absorption_at_1_per_μm_eV": 5.16, "onset_above_band_gap_eV": 0.04, "onset_of_direct_absorption_at_10_per_μm_eV": 5.61, "direct_absorption_at_589_nm_per_μm": 0, "efficiency_of_an_ideal_solar_cell_0.5_μm_thick_by_direct_absorption_percent": 0.0}, "structure": {"cell": {"a": 5.81, "b": 10.278, "c": 11.509, "beta": 90.32}, "sites": [["Li", "4e", 0.127, 0.1895, 0.1393], ["Cd", "4e", 0.1214, 0.6018, 0.1039], ["Cd", "4e", 0.3519, 0.6187, 0.7936], ["H", "4e", 0.3282, 0.0867, 0.4508], ["Se", "4e", 0.12, 0.0893, 0.8452], ["Se", "4e", 0.3984, 0.6661, 0.4972], ["O", "4e", 0.0182, 0.2243, 0.7762], ["O", "4e", 0.1211, 0.0034, 0.168], ["O", "4e", 0.1374, 0.7311, 0.4612], ["O", "4e", 0.2252, 0.0137, 0.4386], ["O", "4e", 0.2941, 0.0176, 0.7435], ["O", "4e", 0.4275, 0.2509, 0.0937], ["O", "4e", 0.4425, 0.747, 0.6252]], "relaxed_in": "r²SCAN", "starting_structure": "a measured one from the Crystallography Open Database"}, "ground_state": {"method": "r²SCAN", "program": "dft", "energy_above_hull_meV_per_atom": 0, "magnetic_order": "none"}, "notes_on_the_results": {"notes": ["Every transition is moved up by 0.96 eV, which makes the least direct gap 5.15 eV, as in HSE06. The band gap in HSE06 is 5.12 eV, and without phonons nothing is absorbed between the two.", "The transition across r²SCAN's least direct gap, at a point near k = (0, 0, 0.28), is weak: its Kane energy 2|p|²/m is 0.15 eV, as a mean over polarisations. The first transition at that point whose mean Kane energy is 1 eV or more lies 0.21 eV higher.", "Some polarisation reaches 1 per μm at 5.15 eV, and at 5.39 eV all of them do, a spread of 0.24 eV. The first polarisation lies at 36° from a and the last at 18° from a, 53° apart.", "Up to 12 eV, the mean ε₂, smoothed by 0.1 eV, has a peak of 3.7 at 7.6 eV.", "The onsets share the error of HSE06's gap. In our tests on crystals other than halides to which it gave 4 to 6 eV, HSE06 missed 14 measured band gaps by 0.4 eV on average, nearly always too narrow, and 28 edges of absorption by as much, either way."]}, "run_times": {"this_property": ["HSE06 single point with band energies (52 atoms, 8 k-points, bands at 7 k-points): 35 s on 32 vCPUs (AMD EPYC).", "r²SCAN single point with independent-particle optics (52 atoms, 36 k-points, 18-point k-mesh for the optics, 385 bands, k·p interpolation between the k-points): 74 s on 16 vCPUs (AMD EPYC).", "r²SCAN single point with independent-particle optics (52 atoms, 36 k-points, 1 k-point for the optics, 87 empty bands): 43 s on 16 vCPUs (AMD EPYC).", "Together these used 50 vCPU-minutes."]}}